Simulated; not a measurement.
{"formula": "Sr2NpO2N2", "space_group": "I4/mmm", "property": "band gap", "method": {"name": "HSE06, without phonons or spin–orbit coupling", "program": "dft", "known_error": "We have no test on such magnets, and in our tests on four magnetic dioxides of actinides HSE06 missed the measured gap by 0.3 eV on average."}, "notes": ["Whether the gap is direct is judged in the zone of the magnetic cell, which is twice as large as the crystal's primitive cell and folds its bands.", "Spin–orbit coupling, which is left out, splits a partly filled f shell, and may change this gap markedly.", "The remaining notes are on the crystal's structure and ground state.", "A partly filled 5f shell has several states in r²SCAN, and a calculation can end in one that is up to 0.1 eV per atom above the lowest, with another gap and another ranking of the magnetic orders.", "The ground state's moments on neptunium are the spins alone, without the orbital moments that spin–orbit coupling brings. The real moments on neptunium, and their order, may be quite different, or they may vanish.", "r²SCAN puts the filled 5f levels of neptunium too high and the empty ones too low, so the real gap may be much wider than r²SCAN's.", "r²SCAN can choose the wrong magnetic order, or give one to a crystal that really has none."], "values": {"band_gap_eV": 1.79, "gap_type": "direct", "least_direct_gap_eV": 1.79, "band_gap_with_spin_orbit_eV": null}, "structure": {"cell": {"a": 4.176, "c": 13.008}, "sites": [["Sr", "4e", 0, 0, 0.3533], ["Np", "2a", 0, 0, 0], ["O", "4e", 0, 0, 0.1669], ["N", "4c", 0, 0.5, 0]], "relaxed_in": "r²SCAN", "starting_structure": "a calculated one from the Alexandria database"}, "ground_state": {"method": "r²SCAN", "program": "dft", "energy_above_hull_meV_per_atom": 2, "band_gap_eV": 1.33, "band_gap_with_spin_orbit_eV": 0.98, "magnetic_order": "antiferromagnetic"}, "notes_on_the_results": {"notes": ["HSE06 with spin–orbit coupling isn't set up here for magnets. The change that the coupling makes in r²SCAN would leave a gap of 1.44 eV, but what it does to this partly filled shell there needn't hold in HSE06."]}, "run_times": {"this_property": ["HSE06 single point with band energies, 2 runs (14 atoms, 36 k-points, bands at 4 k-points, spin-polarised): 1.9 to 3.5 min each on 16 vCPUs.", "PBEsol+U single point, 2 runs (14 atoms, 3×3×3 k-mesh, spin-polarised): 7 to 33 s each on 4 vCPUs.", "PBEsol+U search for the lowest filling of the orbitals (14 atoms, 3×3×3 k-mesh, spin-polarised, light settings): 15 s on 4 vCPUs (Intel Xeon).", "Together these used 89 vCPU-minutes."]}}